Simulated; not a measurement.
{"formula": "NaLiNpBr6", "space_group": "P-31c", "property": "relaxed structure and formation energy", "method": {"name": "r²SCAN+U (U = 1 eV on Np)", "program": "dft", "known_error": "On 18 oxides and halides of Np and Pu in our tests, each left out of the fit of its elements' energies, it missed measured formation enthalpies by 0.04 eV per atom on average, but, partly against estimated enthalpies, it put some halides 0.05 to 0.27 too low."}, "notes": ["A learned potential took the relaxation's first steps, and DFT finished it. No distortion of lower symmetry was looked for, except any that an order of spins or orbitals brings, so the crystal may be unstable against one.", "The values with spin–orbit coupling rest on a further run, with no atom moved and the spins started along c. All the others leave it out.", "The hull is built from a list of measured and predicted phases of these elements, in the same method. Most of those were relaxed by a learned potential and then loosely by DFT, which in a few left the potential's cell as it was.", "The energies of the metals with a U, and of O₂, F₂ and Cl₂, each have a shift that is fitted to measured formation enthalpies.", "In our tests on halides, partly against estimated enthalpies, the method favoured trivalent Np too much, by up to 0.25 eV per atom, which bears on the energy above the hull.", "The formation energy is relative to bcc Na, bcc Li, Np's fitted energy and solid Br₂.", "Our list of phases has no other structure of this formula, so none was compared.", "The moments on neptunium are the spins alone, without the orbital moment, which opposes the spin and is usually as large or larger. The real moments on neptunium, and their order, may be quite different, or they may vanish.", "Neptunium has no stable isotope, so this crystal is radioactive.", "The formation energy isn't corrected for spin–orbit coupling.", "In our tests on NpO₂ and PuO₂, the gap in r²SCAN+U was 0.9 to 1.4 eV too narrow (against the measured gaps in McCleskey et al., J. Appl. Phys. 113, 013515, 2013).", "With spin–orbit coupling a gap in r²SCAN+U is usually too narrow, so it needn't be nearer the real one than the gap without.", "r²SCAN+U can choose the wrong magnetic order, or give one to a crystal that really has none."], "caution": "Some of these results are doubtful; see the notes after them.", "values": {"formation_energy_eV_per_atom": -1.703, "energy_above_hull_meV_per_atom": 0, "band_gap_eV": 1.95, "gap_is_direct": true, "least_direct_gap_eV": 1.95, "density_g_per_cm3": 4.43, "volume_Å3_per_atom": 31.07, "magnetic_order": "ferromagnetic", "kind_of_order_is_decided_in_this_method": false, "net_moment_μB_per_formula_unit": 3.0, "band_gap_with_spin_orbit_eV": 1.85, "dimensions_of_bonding": 3, "is_polar": false, "nearest_neighbours_Å": {"Li–Br": 2.76, "Np–Br": 2.77, "Na–Br": 3.0}, "neighbours": {"Na": "6 Br at 3.00 Å [NaBr₆ octahedron]", "Li": "6 Br at 2.76 Å [LiBr₆ octahedron, angles 86 to 92°]", "Np": "6 Br at 2.77 Å [NpBr₆ octahedron, angles 86 to 92°]", "Br": "1 Li at 2.76 Å, 1 Np at 2.77 Å and 1 Na at 3.00 Å"}, "lowest_mixture_of_other_formulas": [{"formula": "Na2NpBr6", "space_group": "P-3m1", "share_of_atoms": 0.5, "formation_energy_eV_per_atom": -1.71, "structure_is_by_analogy": true}, {"formula": "Li2NpBr6", "space_group": "P-31c", "share_of_atoms": 0.5, "formation_energy_eV_per_atom": -1.693, "structure_is_by_analogy": true}], "energy_above_that_mixture_meV_per_atom": -2}, "structure": {"cell": {"a": 7.007, "c": 13.154}, "sites": [["Na", "2b", 0, 0, 0], ["Li", "2c", "1/3", "2/3", 0.25], ["Np", "2d", "2/3", "1/3", 0.25], ["Br", "12i", -0.0016, 0.3505, 0.6303]], "relaxed_in": "r²SCAN+U (U = 1 eV on Np)", "before_relaxation": {"source": "a calculated one from the Alexandria database", "space_group": "P-31c", "cell": {"a": 7.072, "c": 13.401}, "sites": [["Na", "2b", 0, 0, 0], ["Li", "2c", "1/3", "2/3", 0.25], ["Np", "2d", "2/3", "1/3", 0.25], ["Br", "12i", 0.0003, 0.3537, 0.6321]]}}, "notes_on_the_results": {"notes": ["Through its 6 Br, Na shares corners with 6 Li and 6 Np. Through its 6 Br, Li shares edges with 3 Np, and corners with 6 Na. Through its 6 Br, Np shares edges with 3 Li, and corners with 6 Na.", "The magnetic order is undecided, since the lowest states are too close to rank with confidence. The spins lie 7.0 Å or more apart and hardly couple, so they would be paramagnetic at all but the lowest temperatures.", "The gap depends on the order: in r²SCAN+U and on the same k-points, another state, with opposed spins and no net moment, has a gap that is 0.12 eV wider.", "Occupations of the f shells' natural orbitals, out of 1 for each spin, with U = 1 eV on Np: Np, majority 1.00 × 3, 0.17, 0.16 × 2, 0.00 and minority 0.10, 0.09 × 2, 0.03 × 2, 0.02, 0.00. These 5f orbitals are found without spin–orbit coupling, which would mix them, so the real states are combinations of them.", "The electrons with a U may settle in several states, and this is the lowest that a search found in this cell.", "The band gap is direct, at Γ. Both edges of the gap belong to the majority spin."]}, "run_times": {"relaxation_and_ground_state": ["The learned potential PET-OMat, first guess at the structure, which DFT may not use (18 atoms): 7 s on 4 vCPUs (AMD EPYC).", "r²SCAN+U single point, 11 runs (18 atoms): from 41 s (12 k-points, spin-polarised, light settings) to 13 min (32 k-points, spin-polarised) on 4 vCPUs (Intel Xeon), summing to 39 min.", "r²SCAN+U single point, 6 runs (spin-polarised): from 41 s to 56 s (both of those: 36 atoms, 16 k-points, light settings) on 16 vCPUs (Intel Xeon), summing to 4.8 min.", "r²SCAN+U search for the lowest filling of the orbitals, 2 runs (18 atoms, 2×2×2 k-mesh, spin-polarised, light settings): 52 s to 8.9 min each on 4 vCPUs (Intel Xeon).", "r²SCAN+U relaxation (18 atoms, 32 k-points, spin-polarised, 6 steps): 58 s on 16 vCPUs (Intel Xeon).", "r²SCAN+U single point with band energies, 3 runs (18 atoms, spin-polarised): from 18 s (12 k-points, bands at 11 k-points) to 31 s (75 k-points, bands at 3 k-points) on 16 vCPUs (Intel Xeon), summing to 79 s.", "r²SCAN+U+SOC single point with band energies, 2 runs (18 atoms, 12 k-points): 2.3 min (bands at 11 k-points) and 8.6 min (with a search for the band edges over many further k-points) on 16 vCPUs (Intel Xeon).", "Together these used 8.0 vCPU-hours."]}}